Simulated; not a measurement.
{"step": "Cu(P(CH3)3)(acac)* + H* → Cu(P(CH3)3)* + Hacac*", "abbreviations": {"Hacac": "acetylacetone (enol), C5H8O2", "acac": "acetylacetonate, C5H7O2"}, "face": "Cu(111)", "about": "Part of a network of reactions for the thermal atomic layer deposition of Cu on itself. The slab was cut from the crystal at rev-vdW-DF2's lattice (a = 3.608 Å), and is 6.2 Å thick, with its lowest 50% of atoms held. In rev-vdW-DF2's tests of this slab with Cl, CO and an adatom, a finer k-mesh than the energies' moved an energy of adsorption by up to 0.02 eV (1.4%), a wider cell (where the site was the same) by 0.03 eV (2.2%), and more held layers by 0.04 eV (3.0%), where the percentages are of those energies' mean size.", "method": "Plane-wave PAW DFT in our DFT code. rev-vdW-DF2 made the structures and vibrations, from starts that learned potentials proposed, and r²SCAN+rVV10, optB88-vdW and RPBE are single points on those structures. optB88-vdW is close kin to rev-vdW-DF2, so their agreement shows little, and RPBE has no dispersion, so it binds large fragments too weakly. A star marks what is adsorbed. Each fragment is alone in its cell on a clean face, where a film that grows is crowded and rough. Energies are electronic, with no zero-point energy unless they say so. The slab is Cu100, with its lowest 50 atoms held, in a cell of 1.41 nm² by 25 Å, with a dipole correction. Its k-mesh is 2×2 shifted for structures and 3×3 shifted for energies, which are extrapolated from a Gaussian smearing of 0.2 eV. Each energy had a search for lower electronic states. rev-vdW-DF2's also tested for a magnet, and the other methods have spin only where it found one. Wavenumbers are with the slab held still, so by the reduced mass the stretch of a bond to one of its atoms is too low, by up to about half where that atom is much the lighter. Reactants and products are each at their lowest found, and apart, from runs that aren't among those timed here. For a metal complex that any cycle doses, a whole silane, H2, O2, O3 and N2O, that is only among the forms in which it lands from the gas. Atoms count as bonded within 1.22 times the sum of their covalent radii plus 0.1 Å, and hollows of different stacking aren't told apart.", "search": "The learned potential PET-MAD began 32 scans, and refined the lowest. Another learned potential climbed from 32 copies of the lowest tops. DFT tried 2 of the lowest paths, and a lower one may exist. Moves between sites and conformers are taken to be faster than the step. One calculator jumped between all these structures, which is the likely cause of any warning on its trajectory's energy.", "known_errors": ["Against 15 barriers of small molecules on Ru, Rh, Ir and NiAl, derived from measurements (three are those of functionals that match molecular beams, one of them RPBE), the mean absolute error was 0.41 eV (46% of the mean size) in rev-vdW-DF2, 0.50 (55%) in r²SCAN+rVV10, 0.35 (39%) in optB88-vdW and 0.16 (18%) in RPBE. On average rev-vdW-DF2 put the 7 from the gas 0.56 eV (77%) too low, the 5 splittings on the surface 0.29 eV (31%) too low and the 3 recombinations 0.28 eV (22%) too high. In rev-vdW-DF2, 29 differences between them of over 0.2 eV (0.87 on average) were 58% off, and 86% had the right sign. So rev-vdW-DF2 missed our pass mark (0.2 eV and 25%, with differences under 50% off and 85% right in sign). RPBE met it. Trends between faces are barely tested. No measured case had a halogen, a precursor or a large ligand, or was on Mo or a silicide.", "In all 26 whole reactions that were checked against tabulated enthalpies (of metal halides, carbonyls and RuO₄), all four methods put the way from the gaseous precursor to the film too far uphill, by a mean 1.6 to 1.9 eV a molecule (47% to 57% of the mean size). Their spread doesn't show this error, and how it's shared among the steps is unknown.", "A random 162 steps were searched again on PET-MAD alone, about three times as hard and from another seed. In rev-vdW-DF2 its top was over 0.1 eV lower (about 14% of a typical barrier) in 24, and that much higher in 11. Only 10 of the lower ones were converged saddles that lead to the products, and those were at most 0.5 eV lower.", "As a test of the program alone, VASP made r²SCAN+rVV10 single points on the same structures for 1099 steps of smaller fragments without spin. Its barriers differed from our DFT code's by a mean 0.004 eV (0.6% of their mean size), and by at most 0.03."], "outcome": "On the lowest proposed path DFT couldn't converge this step's saddle, so the barrier is only an estimate, which may be too high or too low. The top is no stationary point: DFT relaxed it with its reacting coordinates held where PET-MAD's path was highest, and with springs on any other bond within the adsorbate that was about to part. ", "reaction_energy_eV": {"rev-vdW-DF2": 0.24, "r²SCAN+rVV10": 0.56, "optB88-vdW": 0.27, "RPBE": -0.36, "range": "0.92 eV, 257% of their mean size (0.32 eV without RPBE)", "signs": "differ, but only by RPBE's"}, "in_rev-vdW-DF2": {"apart": {"Cu(P(CH3)3)(acac)*": "Cu to 3 Cu; C to 1 Cu", "H*": "H to 3 Cu", "Cu(P(CH3)3)*": "Cu to 3 Cu", "Hacac*": "no bond to the slab"}, "at_the_top": {"bonds_to_the_slab_Å": {"Cu1–Cu(s)": [2.43, 2.49, 2.58]}, "own_bonds_Å": {"C2–C6": 1.5, "C6–O7": 1.3, "C6–C8": 1.41, "C8–C10": 1.44, "C10–C11": 1.51, "Cu1–O15": 1.98, "C10–O15": 1.26, "Cu1–P20": 2.23, "C16–P20": 1.83, "P20–C21": 1.83, "P20–C25": 1.83}, "bader_charge_e": 0.09, "bader_charges_e": {"Cu1": 0.34, "C2": 0.0, "C6": 0.71, "O7": -1.07, "C8": -0.12, "C10": 0.83, "C11": -0.0, "O15": -1.15, "C16": -0.55, "P20": 1.58, "C21": -0.52, "C25": -0.55}, "work_function_eV": {"clean": 5.04, "with_it": 3.71}, "d_band_centre_of_the_bonded_atoms_when_clean_eV": -2.45, "largest_move_of_a_slab_atom_Å": 0.16, "wavenumbers_cm-1": "1253i 30 35 38 44 55 59 76 81 92 98 102 119 130 145 151 158 173 187 188 207 210 214 241 242 245 330 376 386 503 510 581 636 647 668 714 718 772 793 824 826 829 900 917 933 935 941 976 993 997 1005 1175 1216 1266 1268 1287 1333 1337 1373 1390 1397 1398 1401 1407 1410 1411 1419 1422 1436 1449 1533 2921 2925 2926 2928 2942 2986 2993 2996 3001 3019 3022 3024 3027 3034 3037 3064"}}, "notes": ["Whatever has over nine atoms other than H is in a wider cell than the rest. Each energy is taken against its own cell's clean slab."], "run_times": ["a search for a fragment's poses with the learned potential PET-MAD (128 atoms): 1,781 s on 16 vCPUs (AMD EPYC).", "a search for a step's saddles with the learned potential PET-MAD (129 atoms): 2,781 s on 16 vCPUs (AMD EPYC).", "rev-vdW-DF2 search for a saddle and its ends in our DFT code, with the learned potential PET-MAD choosing the steps (129 atoms): 8,509 s on 16 vCPUs (Intel Xeon).", "rev-vdW-DF2 relaxation of a slab in our DFT code (100 atoms): 52 s on 16 vCPUs (AMD EPYC).", "rev-vdW-DF2 single point on a slab in our DFT code, with a search for lower electronic states, 3 runs (100 to 129 atoms): 39 to 812 s each on 16 vCPUs (AMD EPYC, Intel Xeon).", "r²SCAN+rVV10 single point on a slab in our DFT code, with a search for lower electronic states, 2 runs (100 to 129 atoms): 264 to 2,249 s each on 16 vCPUs (AMD EPYC, Intel Xeon).", "optB88-vdW single point on a slab in our DFT code, with a search for lower electronic states, 2 runs (100 to 129 atoms): 194 to 222 s each on 16 vCPUs (Intel Xeon).", "RPBE single point on a slab in our DFT code, with a search for lower electronic states, 2 runs (100 to 129 atoms): 105 to 118 s each on 16 vCPUs (AMD EPYC, Intel Xeon).", "searches for saddles and their ends with a learned potential, and not DFT (129 atoms): 14 s on one shared H100.", "rev-vdW-DF2 force constants of an adsorbate by finite differences in our DFT code, 5 runs (129 atoms): 1,187 to 2,537 s each on 16 vCPUs (AMD EPYC, Intel Xeon)."]}